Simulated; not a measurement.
{"formula": "Y4GeO8", "space_group": "Pnma", "property": "point defect", "of": {"defect": "interstitial O"}, "method": {"name": "r²SCAN supercell at one k-point, searched from several starting structures in PBEsol, corrected for its size, and set against HSE06's band edges", "program": "VASP 6.6.1, with our DFT code for the band edges and the permittivity, and pydefect 0.10.1 for the correction"}, "notes": ["Charges from +2 to −2 were calculated, in a supercell of 104 atoms whose images lie 8.9 Å apart. There, at one mean-value k-point, away from Γ, VASP relaxed 18 defect structures with PBEsol, and then, with r²SCAN, the best at each charge that the defect held. A relaxation stops, often at its first step in the second functional, once it is predicted to gain under 4 meV more in the first or 8 meV in the second, and that gain is counted. One that runs out of steps may have up to 50 meV left. The size correction (after Kumagai and Oba) uses a static permittivity of 11.3 to 15.3 by axis.", "Each charge's spin was chosen at a k-point that splits degenerate levels, and in PBEsol unless another came close there, so a higher one may be the true one. Only its likeliest places were calculated, so a lower one may have been missed. Only the nearest neighbours are listed, so longer bonds may be left out.", "The remaining notes are on the crystal's structure and ground state.", "The gap in r²SCAN is typically 20 to 30% too narrow, by our tests."], "caution": "Some of these results are doubtful; see the notes after them.", "structure": {"cell": {"a": 18.201, "b": 7.098, "c": 5.438}, "sites": [["Y", "4c", 0.0202, 0.25, 0.0251], ["Y", "4c", 0.2157, 0.25, 0.0289], ["Y", "8d", 0.0975, 0.0067, 0.531], ["Ge", "4c", 0.3205, 0.25, 0.491], ["O", "4c", 0.1215, 0.25, 0.2767], ["O", "4c", 0.1214, 0.25, 0.7764], ["O", "4c", 0.3356, 0.25, 0.8132], ["O", "4c", 0.4016, 0.25, 0.3114], ["O", "8d", 0.0095, 0.5258, 0.2575], ["O", "8d", 0.2261, 0.5557, 0.8645]], "relaxed_in": "r²SCAN", "starting_structure": "a guess, made by putting other elements into another crystal's structure, and relaxing or resizing it with learned potentials"}, "values": {"stable_charges": null, "transition_levels": null, "formation_energy_with_fermi_level_at_valence_band_top_eV": null, "formation_energy_with_fermi_level_in_mid_gap_eV": null}, "ground_state": {"method": "r²SCAN", "program": "our DFT code", "energy_above_hull_meV_per_atom": 0, "magnetic_order": "none"}, "notes_on_the_results": {"notes": ["The band edges are HSE06's, by our DFT code, 5.0 eV apart. Aligned by the mean electrostatic potential, HSE06's valence-band top lies 0.72 eV below r²SCAN's, and its conduction-band bottom 0.29 eV above r²SCAN's, whose gap is 3.99 eV with the supercell's settings. Unless it is said below, a deep level stays put while those edges move, so its depth changes by that edge's shift.", "The defect's levels aren't settled, since at a charge of −2 a run didn't finish or didn't settle.", "The study goes on without counting those runs of the defect, so none of the numbers below is settled. As the Fermi level rises through the gap, the defect's charge goes from +2 to 0, then −1, then −2. (+2/0) lies 1.03 eV above the valence-band top and 3.97 eV below the conduction-band bottom. It takes more than one electron at once (negative U), and there the charge +1 lies 0.45 eV higher. (0/−1) lies 2.22 eV above the valence-band top and 2.79 eV below the conduction-band bottom. (−1/−2) lies 2.40 eV above the valence-band top and 2.61 eV below the conduction-band bottom.", "At a charge of −2, it has 5 Y at 2.24 to 2.41 Å and 6 O at 2.45 to 2.61 Å. At a charge of −1, with one unpaired electron and 54% of the atoms' spin on one O, it has 6 O at 2.30 to 2.61 Å and 5 Y at 2.35 to 2.50 Å. At a charge of 0, it has 1 O at 1.49 Å. At a charge of +2, it has 2 O at 1.50 Å.", "Formation energy, not settled: 1.96 eV with the Fermi level in mid-gap (0.29 eV at the valence-band top and −3.04 eV at the conduction-band bottom), under the conditions of growth that favour the defect most, with a chemical potential, counted from the element at 0 K, of −1.10 eV for O, in equilibrium with O₂ gas at 1000 K and 1 bar. Under the conditions that favour it least, it costs 1.94 eV more. Where the energy is below zero, the defect would form until it had moved the Fermi level.", "At a charge of −1 the defect can capture an electron from the conduction-band bottom, which frees 2.61 eV. Its luminescence isn't settled, since its levels aren't, so these numbers are only for information. The atoms then move, by 2.5 amu^½ Å in mass-weighted distance, and give 1.45 eV to phonons, so the emission peaks at 1.16 eV. Of that relaxation, 0.28 eV is the correction for the cell's size, mostly for the ions' polarisation beyond it. The motion and its forces are only those within the cell. By the forces that set off that motion, the phonons' mean energy is 58 meV, and so the Huang–Rhys factor is 25. That makes the band 0.68 eV wide at half its height in the cold, and 0.76 eV at 300 K. The two states' parabolas cross 0.23 eV up, which is the classical barrier to capture without light. Any error in HSE06's gap passes into these energies.", "At a charge of −2 at least one starting structure didn't settle, or rearranged the whole cell, and is left out."], "on_the_method": {"known_error": "This sort of defect wasn't checked systematically, but donors' levels deeper than 0.1 eV were 0.4 eV from measured ones on average, and anion vacancies' 0.6 eV; formation energies were 0.5 eV off for Schottky and Frenkel pairs, nearly all in halides, and a like calculation of neutral oxygen vacancies was 0.8 eV off."}}, "run_times": {"this_property": ["Our DFT code, r²SCAN single point (52 atoms, 16 k-points): 28 s on 4 vCPUs (Intel Xeon).", "Our DFT code, HSE06 single point with band energies (52 atoms, 12 k-points, bands at 1 k-point): 2.0 min on 32 vCPUs (AMD EPYC).", "Our DFT code, r²SCAN single point with band energies (52 atoms, 24 k-points, bands at 4 k-points): 14 s on 16 vCPUs (AMD EPYC).", "Our DFT code, r²SCAN DFPT Γ-point phonons, permittivity and Born charges with their ground state (52 atoms, 16 k-points, further k-points of its own for the field's response): 5.3 min on 16 vCPUs (Intel Xeon).", "pydefect, finite-size charge corrections, 16 runs: 3 to 4 s each on 4 vCPUs (AMD EPYC), summing to 50 s.", "Its runs, timed or not, include those on the perfect crystal, and any on an element, but not those behind its hull of competing phases."]}}